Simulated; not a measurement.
{"formula": "GeSb4Te7", "space_group": "P-3m1", "property": "electronic permittivity and Born charges", "method": {"name": "HSE06 perturbation theory, with the ions held, on the structure from r²SCAN+rVV10", "program": "dft", "known_error": "In our tests of HSE06 on 19 crystals without moments, the electronic permittivity was typically 2% from the measured one, and at worst 35% too low."}, "notes": ["The structure's stability wasn't tested in HSE06.", "The remaining notes are on the crystal's structure and ground state.", "Without spin–orbit coupling, a narrow gap in r²SCAN+rVV10 of a compound of Sb, Te, Hg or Tl can be too wide as well as too narrow.", "With spin–orbit coupling a gap in r²SCAN+rVV10 is usually too narrow, so it needn't be nearer the real one than the gap without."], "caution": "Some of these results are doubtful; see the notes after them.", "values": {"electronic_permittivity": null, "refractive_index": null, "principal_refractive_indices": null, "birefringence": null, "reflectance_below_the_gap": null, "electronic_polarisability_Å3_per_formula_unit": null, "electronic_permittivity_tensor": null, "born_charges_e": null}, "structure": {"cell": {"a": 4.269, "c": 24.073}, "sites": [["Ge", "1a", 0, 0, 0], ["Sb", "2d", "1/3", "2/3", 0.1527], ["Sb", "2d", "1/3", "2/3", 0.4176], ["Te", "1b", 0, 0, 0.5], ["Te", "2c", 0, 0, 0.2233], ["Te", "2d", "1/3", "2/3", 0.6532], ["Te", "2d", "1/3", "2/3", 0.9306]], "relaxed_in": "r²SCAN+rVV10", "starting_structure": "a calculated one from the Materials Project"}, "ground_state": {"method": "r²SCAN+rVV10", "program": "dft", "energy_above_hull_meV_per_atom": 2, "magnetic_order": "none"}, "notes_on_the_results": {"notes": ["The numbers that follow are only as calculated, and are too unsure to count as results. The response to a field didn't converge with the k-points of our usual mesh, and no finer one was run.", "Electronic permittivity ε∞, with the ions held: 35.58 in the plane of a and b and 22.35 along c, with a mean of 31.17. Well below the gap and above the vibrations, the mean gives a refractive index of 5.583, and the birefringence is 1.237, with the lower index for a field along c.", "Born charges in e, as means over directions, with their range over an element's sites: Ge +7.16, Sb +7.39 to +7.72, Te −6.84 to −4.17.", "Where the gap without exact exchange is narrow or closed, as it is here, HSE06's electronic permittivity can be far off.", "Spin–orbit coupling closes the gap in r²SCAN+rVV10, so these values, which leave it out, may be far off."]}, "run_times": {"this_property": ["HSE06 single point (12 atoms, 25 k-points): 77 s on 16 vCPUs (AMD EPYC).", "HSE06 DFPT permittivity and Born charges with their ground state (12 atoms, 25 k-points): 17 min on 16 vCPUs (AMD EPYC).", "Together these used 4.8 vCPU-hours."]}}